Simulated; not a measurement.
{"formula": "V3B2", "space_group": "P4/mbm", "property": "core-level shift in X-ray photoemission", "of": {"line": "B 1s", "reference": "ZrB₂, in space group 191"}, "method": {"name": "r²SCAN without spin–orbit coupling, with a core electron lifted to the Fermi level on one atom in a supercell of 40 atoms, and the valence electrons relaxed (ΔSCF). Our own script subtracts the reference crystal's result", "program": "VASP 6.6.1", "known_error": "In our tests on 43 lines of metals it missed the measured shifts by 0.3 eV on average, and Pd's and Pt's in intermetallics were about 0.6 too high."}, "notes": ["A positive shift is a higher binding energy than the reference's. The initial-state part is from the level's depth in the ground state, and the screening part is positive where the hole is screened less well than in the reference. Satellites, vibrations and surfaces are left out.", "The level's depth is from the crystal's own cell, and the screening part from two runs of the supercell with the same settings, with the hole and without. There the hole's atom is a species of its own, and the others may have softer PAW files.", "The reference was calculated at its measured structure."], "values": {"binding_energy_from_the_fermi_level_eV": 186.63, "binding_energy_shift_eV": -1.27, "initial_state_part_eV": -1.02, "screening_part_eV": -0.25, "counted_from": "the Fermi level", "reference_counted_from": "the Fermi level"}, "structure": {"cell": {"a": 5.701, "c": 3.007}, "sites": [["V", "2a", 0, 0, 0], ["V", "4h", 0.1783, 0.6783, 0.5], ["B", "4g", 0.3892, 0.8892, 0]], "relaxed_in": "r²SCAN", "starting_structure": "a measured one from the Crystallography Open Database"}, "ground_state": {"method": "r²SCAN", "program": "our DFT code", "energy_above_hull_meV_per_atom": 0, "magnetic_order": "none"}, "run_times": {"this_property": ["VASP, r²SCAN ground state with its core levels, 2 runs: 29 s (3 atoms, 8,379 k-points) and 72 s (10 atoms, 882 k-points) on 16 vCPUs (AMD EPYC).", "VASP, r²SCAN ΔSCF core-level binding energy from a ground state and a core-hole run, 2 runs: 10 min (40 atoms, 75 k-points) and 12 min (81 atoms, 48 k-points) on 16 vCPUs (AMD EPYC).", "Together these used 6.4 vCPU-hours.", "Its runs, timed or not, include those on its reference."]}}